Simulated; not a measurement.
{"formula": "Hg3(PO4)Cl", "space_group": "P2_13", "property": "band gap under pressure", "method": {"name": "r²SCAN, from cells of slightly less and more volume with the shape and atoms relaxed, at 0 K", "program": "dft", "known_error": "In our tests of r²SCAN on nine mostly stiff crystals without moments, the gap's dE/d ln V was on average 1.0 eV from the measured one and its dE/dP 7 meV per GPa, though a soft crystal's error per GPa can be many times that."}, "notes": ["The slopes leave out spin–orbit coupling, which can change them.", "The remaining notes are on the crystal's structure and ground state.", "The gap in r²SCAN is typically 20 to 30% too narrow, by our tests."], "caution": "Some of these results are doubtful; see the notes after them.", "structure": {"cell": {"a": 8.348}, "sites": [["Hg", "12b", 0.0506, 0.3966, 0.3524], ["P", "4a", 0.4804, 0.4804, 0.4804], ["O", "4a", 0.375, 0.375, 0.375], ["O", "12b", 0.0942, 0.1212, 0.4107], ["Cl", "4a", 0.734, 0.734, 0.734]], "relaxed_in": "r²SCAN", "starting_structure": "a measured one from the Crystallography Open Database"}, "values": {"gap_slope_with_pressure_meV_per_GPa": 41.9, "gap_slope_with_log_volume_eV": -2.98, "least_direct_gap_slope_with_log_volume_eV": -2.99, "hydrostatic_bulk_modulus_GPa": 71.1}, "ground_state": {"method": "r²SCAN", "program": "dft", "energy_above_hull_meV_per_atom": 6, "band_gap_eV": 2.85, "band_gap_with_spin_orbit_eV": 2.82, "magnetic_order": "none"}, "notes_on_the_results": {"notes": ["With 2% less and more volume (steps of 0.02 in ln V), and the shape and atoms relaxed, the pressure changes by +1.47 and −1.37 GPa, which is a bulk modulus of 71.1 GPa.", "The r²SCAN gap changes by +59 meV when squeezed and by −60 meV when stretched, so dE/d ln V is −2.98 eV and dE/dP is 41.9 meV per GPa.", "The least direct gap changes by +59 meV when squeezed and by −60 meV when stretched, so its dE/d ln V is −2.99 eV and its dE/dP is 42.0 meV per GPa.", "Its elastic constants didn't settle whether the structure is mechanically stable, and these results are for it with its symmetry kept."]}, "run_times": {"this_property": ["r²SCAN relaxation in a fixed cell, 3 runs (36 atoms, 5×5×5 k-mesh): from 21 s (1 step) to 79 s (6 steps) on 16 vCPUs, summing to 2.7 min.", "r²SCAN single point with band energies, 3 runs (36 atoms, 3×3×3 k-mesh, bands at 11 k-points): 14 to 15 s each on 16 vCPUs (AMD EPYC), summing to 44 s.", "Together these used 55 vCPU-minutes."]}}